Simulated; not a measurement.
{"formula": "LiAl(CN2)2", "space_group": "Pbcn", "property": "dielectric response", "method": {"name": "r²SCAN perturbation theory, at 0 K", "program": "dft", "known_error": "In our tests against measurements, in r²SCAN, electronic permittivities of main-group and closed-shell compounds were typically 4% too high (65 crystals), and static ones under 20 were 4% off (85, mostly measured at room temperature)."}, "notes": ["The indices and the reflectance, at normal incidence, hold well below the gap and above the vibrations, and the polarisability is by Clausius and Mossotti's relation. A single permittivity is a mean over directions, and the single index and the reflectance follow from the mean electronic permittivity. The principal indices are listed lowest first, and the birefringence is their spread.", "Tensors have x along a and y in the plane of a and b, and a Born tensor is that of the atom at its site's listed position, with a row for each direction of the field. An element's sites are numbered in the structure's order.", "The listed frequencies are harmonic, at Γ and transverse, with each degenerate set given once. Stability away from Γ wasn't calculated.", "The remaining notes are on the crystal's structure and ground state.", "The gap in r²SCAN is typically 20 to 30% too narrow, by our tests."], "structure": {"cell": {"a": 9.17, "b": 6.406, "c": 5.381}, "sites": [["Li", "4c", 0, 0.1177, 0.25], ["Al", "4c", 0, 0.6216, 0.25], ["C", "8d", 0.2464, 0.3697, 0.088], ["N", "8d", 0.1138, 0.3986, 0.0659], ["N", "8d", 0.1238, 0.1549, 0.6081]], "relaxed_in": "r²SCAN", "starting_structure": "a calculated one from the Materials Project"}, "values": {"static_permittivity": 9.94, "electronic_permittivity": 3.48, "ionic_permittivity": 6.46, "refractive_index": 1.86, "principal_refractive_indices": [1.668, 1.68, 2.197], "birefringence": 0.528, "reflectance_below_the_gap": 0.091, "electronic_polarisability_Å3_per_formula_unit": 8.53, "static_permittivity_tensor": [[14.9, 0, 0], [0, 7.53, 0], [0, 0, 7.41]], "electronic_permittivity_tensor": [[4.83, 0, 0], [0, 2.82, 0], [0, 0, 2.78]], "born_charges_e": [{"site": "Li", "mean": 1.23, "tensor": [[1.53, 0, 0.05], [0, 1.08, 0], [-0.01, 0, 1.07]]}, {"site": "Al", "mean": 3.7, "tensor": [[4.81, 0, -0.08], [0, 3.17, 0], [-0.01, 0, 3.12]]}, {"site": "C", "mean": 1.36, "tensor": [[3.61, -0.5, 0.36], [-0.81, 0.24, -0.1], [0.48, -0.08, 0.24]]}, {"site": "N1", "mean": -2.05, "tensor": [[-3.55, 0.42, -0.25], [0.62, -1.26, -0.06], [-0.36, -0.06, -1.34]]}, {"site": "N2", "mean": -1.78, "tensor": [[-3.23, 0.32, 0.22], [0.6, -1.11, -0.12], [0.34, -0.11, -0.99]]}], "infrared_active_frequencies_cm-1": [82, 155, 195, 241, 244, 247, 262, 268, 281, 291, 296, 320, 336, 353, 368, 394, 410, 412, 442, 443, 471, 531, 662, 663, 687, 696, 719, 732, 1351, 1352, 1362, 2096, 2137, 2174], "permittivity_that_each_adds": [0.02, 0.01, 0.0, 0.0, 0.85, 0.0, 0.11, 0.86, 0.05, 0.0, 1.33, 0.05, 0.15, 0.08, 0.27, 0.13, 0.31, 0.08, 0.14, 1.57, 0.0, 0.0, 0.04, 0.09, 0.0, 0.08, 0.0, 0.01, 0.01, 0.0, 0.0, 0.0, 0.01, 0.2], "other_optical_frequencies_cm-1": [81, 154, 199, 209, 223, 235, 236, 247, 252, 252, 255, 262, 270, 273, 274, 280, 286, 297, 306, 309, 311, 317, 323, 328, 353, 360, 360, 405, 408, 427, 429, 447, 447, 453, 463, 471, 486, 495, 511, 661, 663, 684, 686, 690, 694, 717, 720, 722, 732, 1362, 1364, 1371, 1374, 1386, 2094, 2108, 2130, 2132, 2315], "highest_polar_longitudinal_frequency_cm-1": 2311}, "ground_state": {"method": "r²SCAN", "program": "dft", "energy_above_hull_meV_per_atom": 0, "magnetic_order": "none"}, "notes_on_the_results": {"notes": ["Of the 6.46 that the ions add to the mean permittivity, 1.57 comes from the vibration at 443 cm⁻¹ (kinetic energy 60% Al, 27% N and 11% C), 1.33 from that at 296 cm⁻¹ (48% N, 35% Li and 14% C) and 0.86 from that at 268 cm⁻¹ (71% Li and 18% N). The lowest vibration that adds 0.1 or more is at 244 cm⁻¹ (82% Li and 13% N), and adds 0.85. The polar vibrations' mean frequency, weighted by what each adds and taken over inverse squares, is 326 cm⁻¹. That leaves out those under 244 cm⁻¹, which together add only 0.03.", "The lowest optical vibration's kinetic energy is 66% N and 27% Al, and the highest one's 69% C and 31% N.", "The structure's symmetry forbids piezoelectricity."]}, "run_times": {"this_property": ["r²SCAN DFPT Γ-point phonons, permittivity and Born charges with their ground state (32 atoms, 36 k-points, further k-points of its own for the field's response): 63 s on 16 vCPUs (Intel Xeon)."]}}